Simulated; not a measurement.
{"material": "amorphous As₄₂Se₅₈", "nominal_atomic_percent": {"As": 42.0, "Se": 58.0}, "how_its_cells_were_made": "A learned potential (a NEP) cooled 6 melts of about 100 atoms (starting temperature 1200 K) at 0.7 K/ps, under 0.3 GPa, and another, PET-MAD, annealed them. VASP, in r²SCAN+rVV10 without spin, then relaxed each glass's atoms and volume at 0 K. The melts were cooled under a load, which was chosen to bring six trial glasses near their measured densities. So fast a quench leaves more disorder than a real glass has, and the composition may really crystallise or unmix.", "cell": "Number 2 of 6. One cell's values scatter about the glass's.", "atoms_in_the_cell": {"As": 42, "Se": 58}, "structure": {"method": "A learned potential's quench, last relaxed in r²SCAN+rVV10 by our DFT code.", "cubic_cell_side_angstrom": 14.176, "positions_angstrom": {"As": [[6.43, 5.49, 12.38], [10.08, 2.78, 3.92], [0.57, 2.77, 4.09], [4.07, 13.92, 2.03], [7.46, 1.6, 6.27], [14.15, 7.64, 6.57], [6.13, 0.98, 13.02], [8.85, 2.12, 0.84], [1.76, 13.94, 10.38], [5.0, 8.65, 6.11], [13.06, 8.94, 0.89], [4.1, 13.45, 7.53], [9.82, 4.14, 7.69], [6.89, 7.27, 9.1], [6.38, 9.2, 0.97], [5.76, 12.24, 4.55], [9.27, 9.54, 12.12], [2.98, 5.16, 7.63], [0.98, 8.15, 12.05], [3.64, 2.57, 4.71], [2.54, 9.49, 0.88], [3.7, 4.16, 0.35], [11.09, 11.3, 3.21], [13.58, 7.44, 8.99], [9.65, 9.12, 0.39], [8.43, 12.77, 11.86], [10.14, 7.64, 7.86], [0.64, 11.05, 3.71], [10.94, 2.31, 10.51], [12.89, 13.97, 12.19], [13.04, 6.29, 3.45], [12.58, 5.27, 11.94], [7.48, 0.55, 9.6], [13.28, 1.29, 1.01], [3.07, 5.7, 11.33], [4.08, 4.99, 4.12], [9.48, 4.51, 13.01], [0.35, 0.13, 6.94], [11.24, 13.67, 5.61], [7.14, 6.82, 3.67], [5.8, 11.9, 8.5], [10.82, 5.98, 4.63]], "Se": [[6.68, 10.42, 5.91], [10.51, 6.5, 12.07], [0.97, 11.28, 1.28], [4.95, 4.21, 10.96], [4.82, 6.25, 14.02], [1.81, 4.5, 13.02], [8.42, 3.84, 5.65], [9.42, 4.19, 2.12], [8.23, 10.58, 1.69], [6.2, 4.65, 3.09], [11.82, 4.98, 6.56], [1.15, 5.59, 6.1], [8.98, 0.89, 2.93], [2.53, 5.0, 2.26], [11.66, 3.46, 13.26], [0.34, 12.33, 11.48], [2.99, 2.8, 7.02], [6.53, 2.67, 0.52], [6.33, 7.73, 11.4], [2.7, 9.71, 12.65], [9.87, 11.67, 5.24], [7.86, 13.04, 7.88], [1.07, 1.01, 2.45], [10.1, 8.13, 5.47], [2.39, 12.25, 8.77], [13.0, 9.13, 12.61], [6.35, 6.68, 5.97], [1.65, 4.73, 9.59], [12.33, 13.35, 0.32], [12.79, 12.62, 7.1], [6.42, 2.34, 8.25], [0.93, 7.68, 1.07], [4.81, 8.33, 8.53], [12.41, 13.33, 3.49], [13.21, 1.82, 5.78], [11.83, 9.11, 8.71], [4.05, 14.15, 13.9], [0.97, 9.04, 9.82], [4.86, 11.6, 2.4], [0.2, 1.53, 13.02], [3.52, 12.37, 5.45], [7.17, 10.71, 11.94], [1.66, 9.37, 6.54], [12.28, 4.18, 9.79], [10.43, 1.85, 8.14], [7.97, 7.37, 0.54], [12.8, 9.72, 3.97], [8.4, 9.1, 8.62], [10.52, 11.61, 12.21], [5.38, 8.3, 3.0], [1.95, 9.05, 4.23], [8.77, 3.29, 11.06], [11.89, 6.79, 1.39], [5.53, 13.53, 10.4], [5.76, 1.41, 4.57], [0.2, 1.17, 9.11], [13.03, 3.91, 2.81], [7.75, 13.66, 14.02]]}}, "density": {"method": "The volume that VASP's r²SCAN+rVV10 gave after the learned potential's quench.", "known_error": "It was about 4% under the measured density in 32 chalcogenide glasses and films.", "g_per_cm3": 4.5}, "thermal_conductivity": {"method": "Calculated by the harmonic theory of Allen and Feldman, in r²SCAN+rVV10 without spin, by our plane-wave PAW DFT code. That relaxed the cell's atoms again at its volume, to 0.003 eV/Å, and found its force constants by perturbation theory, at 300 eV and Γ. They were interpolated to 4×4×4 wavevectors, with the long-ranged forces of the Born charges. A mode's diffusivity sums its couplings to the others by the heat flux, and we gave that sum's delta function a Gaussian's standard deviation of 0.38 meV, which is four spacings of the lower half of the modes. The modes have Bose–Einstein statistics, and the structure is frozen at every temperature. Anharmonicity, the long free paths of sound waves, any electrons' heat and a film's interfaces are left out.", "known_error": "It usually reads low, and it failed its check on changes. For about 35 chalcogenide glasses and films at room temperature, it gave a median of about 0.75 of the measured value, and 0.6 to 1.15 for eight in ten. Most bulk selenides read about 0.7, as did Ge₂Sb₂Te₅, the best-measured film, while one laboratory's films and two Te-rich glasses mostly read high. It followed the changes among bulk Ge–Ga–Se glasses, but among like tellurides it did worse than assuming none. Other temperatures are unchecked, and many such glasses soften or crystallise below 600 K.", "cautions": ["Some of these results are doubtful; see the notes after them."], "at_300_k_w_per_m_k": 0.155, "along_x_y_and_z_at_300_k_w_per_m_k": [0.132, 0.13, 0.201], "by_temperature_w_per_m_k": {"100 K": 0.138, "150 K": 0.147, "200 K": 0.151, "250 K": 0.153, "300 K": 0.155, "400 K": 0.156, "500 K": 0.157, "600 K": 0.157}, "notes_on_the_results": {"cautions": ["In this cell, some interpolated modes away from Γ are imaginary, and are left out."]}}, "dielectric_response": {"method": "Perturbation theory in r²SCAN+rVV10 by our DFT code, on one shifted k-point, with the ions' part from the harmonic modes at Γ. One soft mode can dominate that part in a cell.", "known_error": "These weren't checked against measurements, and defect levels in a quenched cell's gap can inflate them. In 99 chalcogenide cells the electronic constant was a median 6% above that of a method in VASP, and the static one 9%. In this cell, the program warned that the k-points may be too few for this response.", "electronic_dielectric_constant": 9.95, "static_dielectric_constant": 15.2, "mean_born_charges_e": {"As": 1.65, "Se": -1.2}}, "run_times": ["r²SCAN+rVV10 relaxation, perturbation theory with a field and Allen–Feldman sums in our DFT code (100 atoms): 956 s on 16 vCPUs (AMD EPYC)."]}